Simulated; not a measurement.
{"formula": "AgAsS2", "space_group": "R-3", "property": "Bader charges", "method": {"name": "r²SCAN, with Bader's analysis of the density", "program": "our DFT code", "known_error": "In our tests on over 100 crystals, our DFT code's and VASP's mean charges of an element differed by 0.01 e in the median, and by about 0.3 e at most, in perchlorates, where our DFT code's match a calculation with all the electrons."}, "notes": ["Sites are numbered by element in the order of the structure's list, and are given only where an element's atoms differ by 0.05 e or more.", "A Bader charge is not an oxidation state: in a salt it's usually smaller, and in an alloy it also counts how the atoms share the space.", "Our own script averages the atoms' charges, and gives any maximum of the density on a bond between two like atoms of a non-metal or metalloid to those atoms.", "The remaining notes are on the crystal's structure and ground state.", "r²SCAN puts Cu's and Ag's filled d levels too high, so such a compound's gap is typically 0.6 to 1.1 eV too narrow, and can close."], "values": {"mean_charges_e": {"Ag": 0.47, "As": 0.82, "S": -0.65}, "charges_of_unlike_sites_e": {"S1": -0.7, "S2": -0.6}, "mean_basin_volumes_Å3": {"Ag": 19.9, "As": 21.2, "S": 23.6}}, "structure": {"cell": {"a": 13.924, "c": 9.473}, "sites": [["Ag", "18f", -0.0013, 0.4144, 0.1805], ["As", "18f", 0.0443, 0.8801, 0.7995], ["S", "18f", 0.0244, 0.5839, 0.329], ["S", "18f", 0.0424, 0.8811, 0.3161]], "relaxed_in": "r²SCAN", "starting_structure": "a measured one from the Crystallography Open Database"}, "ground_state": {"method": "r²SCAN", "program": "our DFT code", "energy_above_hull_meV_per_atom": 0, "magnetic_order": "none"}, "run_times": {"this_property": ["Our DFT code, r²SCAN single point with Bader charges (24 atoms, 100 k-points): 15 s on 16 vCPUs (AMD EPYC)."]}}